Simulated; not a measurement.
{"title": "Selective deposition: MoO₂Cl₂ [dichlorodioxomolybdenum] on a layer of the inhibitor BuPO₃H₂ [butylphosphonic acid] on amorphous HfO₂ with 6.7 OH per nm²", "layer": {"each_molecule_binds_by": "BuPO₃H₂ + OH* → PC₄H₁₀O₃* + H₂O", "molecules_in_the_full_cell": 4, "molecules_per_nm2": 3.3, "note": "The layer is taken as given here, whether or not it would form and last at a process's temperature. Its groups differ in their H atoms, and by their shortest bonds the cell has 3 PC₄H₁₀O₃ and 1 PC₄H₉O₃."}, "notation": "A star marks what is bound to the surface, and an inhibitor's group is written as its formula in square brackets.", "series": [{"series": "Selective deposition: MoO₂Cl₂ [dichlorodioxomolybdenum] on a layer of BuPO₃H₂ [butylphosphonic acid] on each surface", "what_changes": "the surface"}, {"series": "Selective deposition: each precursor on a layer of BuPO₃H₂ [butylphosphonic acid] on amorphous HfO₂ with 6.7 OH per nm²", "what_changes": "the precursor"}, {"series": "Selective deposition: MoO₂Cl₂ [dichlorodioxomolybdenum] on a layer of each inhibitor on amorphous HfO₂ with 6.7 OH per nm²", "what_changes": "the inhibitor"}], "method": {"slab": "The slab was cut from a glass that the learned potential PET-MAD-S 1.6 quenched from the melt, and that r²SCAN+rVV10 relaxed to zero stress. Its lower part is held, and carries three split water molecules. That potential placed the water, and annealed the slab, and r²SCAN+rVV10 then chose among several forms. Learned potentials proposed the layer's packing. For this record DFT relaxed all but the 49 held atoms of the slab's 169 (Hf₂₈P₄C₁₆H₅₀O₇₁), in a periodic cell of 11.05 by 10.82 Å at 92° (1.19 nm²) that is 32.5 Å high. Those atoms and that height are the full layer's.", "dft": "Plane-wave PAW DFT, with a cutoff of 540 eV (around which the plane waves fade out), the Γ point alone, Gaussian smearing of 0.01 eV and a dipole correction. Each gas is one molecule in a box, at the same cutoff. Structures were converged on r²SCAN+rVV10's own forces, to 0.05 eV/Å, or at worst 0.1, unless a doubt says otherwise, by our optimiser, in which a learned potential only chooses the next point. Each energy is then a single point with a search for lower electronic states, magnetic ones included. The values in HSE06-D3(BJ), optB88-vdW, rev-vdW-DF2 and ωB97M-V are such single points on r²SCAN+rVV10's structures, and not those methods' own minima or saddles.", "search": "The structures were proposed by the potential PET-MAD (PET-MAD-S 1.6, learned from r²SCAN without spin), with D3(BJ) added. For binding, the whole precursor was dropped on the layer from up to 32 starts, and the lowest were briefly annealed with the layer. A reaction's own start counts as bound too, unless the potential's way in to it has a hump that would hinder it. A lower start behind such a hump is noted, or listed as a reaction if it binds by over 1.8 eV. Each search's energies count from the lowest, in DFT, of a few forms of the layer alone, among them any lower one that it had itself made. These reactions were searched, unless a note says otherwise: the sort that is fastest on the clean face and up to two others, at the roomiest places that the layer leaves, and the likeliest of a few sorts of attack on the inhibitor. For each, the precursor was lowered into the layer from up to 32 starts, held with its bonds half made, and annealed. The lowest structures were climbed to saddles, or scanned along those bonds. Where the top was low, the precursor was also drawn back out by stages, to look for a higher point on its way in. DFT then converged the best path's top and its products, but didn't follow the path between them. A saddle has a negative curvature in DFT along the reacting bonds, and may have soft unstable motions besides. Where none was reached, the top is a structure that springs held, without the springs' energy, which can lie above or below the true saddle. Where the way in has a top too, the values are for the one whose free energy at 500 K is estimated to be higher, and each rate takes whichever is higher by its own method and temperature. A second learned potential also annealed some of the best structures, and its structure is used where DFT found that clearly lower. Where that had lowered a saddle much, its products were also relaxed from there, and are given if they're clearly lower. A lower pose or path, or another reaction altogether, may exist.", "states": "All of these are r²SCAN+rVV10's, unless a key names another method. An atom's number is its place in the cell, and a bonded neighbour is any atom within about 1.3 times the sum of the covalent radii, which at a saddle can be a mere contact. Energies count from the surface before the step, with any arriving gas far away. A slab's gap and edges are those of the whole thin slab at its k-points, surface states and underside included, so they aren't the material's own. The dipole is the whole cell's, and is positive where its positive end is on top. The room above a site is the mean distance to the inhibitors' nearest heavy atom from points 1.5, 3 and 4.5 Å above it, each counted up to 6 Å. Positions are those of the precursor and the atoms that hold it, with the vacuum along +z.", "rates": "Rates are by transition-state theory, from each named method's energies on r²SCAN+rVV10's structures, with a value for each temperature. The spread is the range of the methods' logarithms. rev-vdW-DF2 and optB88-vdW are close kin, so their agreement shows little. Gases are ideal, with their translation, rigid rotation, symmetry number and spin. Calculated vibrations are r²SCAN+rVV10's harmonic ones, of the whole molecule and of the surface's light atoms that it engages. A small imaginary one counts as real, and any under 50 cm⁻¹ is raised to that. Vibrations from the clean face are r²SCAN+rVV10's harmonic ones for the same sort of state without the inhibitor, so they leave out any entropy that crowding takes. Estimated vibrations come from a rule of ours, which turns a gas's rigid motions into soft vibrations and is fitted to calculated ones, so their prefactors are only typical ones. On 919 calculated states, most of them outside that fit, it misses the free energy's thermal part by 12% on average (about 13-fold in a rate at 280 °C), and by far more with bulky ligands, so it's shifted to match a like calculated state where there is one. Every site is taken to cover 0.2 nm², to match the calculated one, to ignore its neighbours and to trap each molecule that strikes it while it's empty. Desorption follows from that by detailed balance. “At once” marks a constant over kT/h, about 10¹³ s⁻¹, where this theory fails and no spread is given. A reaction's rate is how fast an unreacted site is converted for good, if that were its only reaction. A product can fall back until its by-product leaves, or until a further step uses it up, which is assumed to take a second. Only the time that a site spends unreacted is counted, so a rate can exceed that step's. The rate includes the wait for a molecule, so it can't exceed the collisions, and methods that all reach that limit may still differ on the barrier. Tunnelling, other conformers and a weakly bound molecule's free gliding are left out, so the spread isn't the whole error. These are single steps on an ideal face, and not rates of growth."}, "known_errors": ["This method's transition states missed our check against measurements: r²SCAN+rVV10 put 18 of 19, mostly of small molecules on silicon and metals, lower against the gas than experiments do, and was off by 0.38 eV on average (76% of their mean size, or 3.7 decades in a rate at 250 °C), and rev-vdW-DF2 by 0.30 eV (59%). A second check judged r²SCAN+rVV10's mean errors by pass marks that we fixed beforehand. Its measurements are mostly of small molecules, and its desorptions mostly of weakly bound ones, near 200 K. The 55 free-energy barriers to desorption from metals were 22% off, mostly too high, which passes, but is no better than guessing one value for all (rev-vdW-DF2 was 30% off, mostly too low, and misses). Without Au and Ag r²SCAN+rVV10's error is 32%, which would miss. The 31 on bare oxides and graphite were 18% off, which passes (rev-vdW-DF2 was 29% off, and misses). The 20 prefactors of desorption were 1.5 decades off, mostly too high, which only just passes, but is no better than guessing one value for all. The 16 free-energy barriers to a first reaction on metals were 26% off, mostly too low, which misses (rev-vdW-DF2 was 26% off, mostly too low, and misses). The 14 free-energy barriers to a layer's decomposition on metals were 51% off, mostly too high, which misses, and is no better than guessing one value for all (rev-vdW-DF2 was 50% off, and misses). The worst was four times too high, in a perfect layer that left its fragments no free site, and 3 more layers gave no value. The 10 chances that a precursor reacts at a collision were 4.2 decades off, too high in 8, which misses, and is no better than guessing one value for all (rev-vdW-DF2 was 4.0 decades off, too high in 8, and misses). About half of those references are our estimates from the dose that saturates a face, whereas the calculation is for its best site. The 12 chances that H₂ or CH₄ reacts at a collision with a metal were 1.6 decades off, too high in 12, which passes (rev-vdW-DF2 was 1.0 decades off, too high in 10, and passes). The 43 full layers' densities were 27% off, which misses. On metals the outcome was right for 42 of 43 molecules that react on heating, and 18 of 27 that leave whole, which misses. Another 5 of its slowest cases hadn't ended. No rate was checked for a precursor of Mo, Ru or Hf, on a native oxide, or for any precursor on a layer.", "The layer is one packing in a small periodic cell, on an ideal slab, and a missing molecule repeats in every cell. A real layer has a range of gaps, and boundaries and dirt, and can spread aside to make room. A co-reactant can also change it, as by hydrolysing a silane's remaining ligands. So these numbers don't say whether a real film grows. No barrier in a layer has been checked against a measurement.", "Forty cases on layers were searched again, from another seed and with twice the effort. In r²SCAN+rVV10, 76 bound states moved by 0.06 eV on average (5% of the binding), and three were lower by 0.2 to 0.9 eV. 126 reactions' tops moved by 0.15 eV (13% of their mean distance from the gas's level): 12 were lower by 0.2 to 1.3 eV, and 14 higher by 0.2 to 1.0. So the fastest rate at 250 °C moved over a hundredfold on 17 of 75 faces. Both searches share their potentials and their rules for sites, and can miss the same path.", "Outside the rates, energies are electronic ones, extrapolated to no smearing, with no zero-point, thermal or entropy terms and no spin–orbit coupling. They hold for this slab and coverage, and the slab's size wasn't varied for this case.", "These are calculated steps on ideal slabs, and no forecast of whether or where a film grows, even where the methods agree. A rule that we built on such steps called 22 of 50 published cases of selective deposition rightly (44%), where always saying “no selectivity” gets 25."], "doubts": ["This is one patch of 1.2 nm² of one glass, whose sites differ from each other and from other patches'."], "on_the_full_layer": {"doubts": ["Some of these results are doubtful; see the notes after them."], "the_layer_alone": {"room_above_the_roomiest_site_Å": 2.7, "gap_eV": {"r²SCAN+rVV10": 4.34, "HSE06-D3(BJ)": 5.47}, "band_edges_from_the_vacuum_eV": {"r²SCAN+rVV10": {"highest_filled": -5.92, "lowest_empty": -1.57}, "HSE06-D3(BJ)": {"highest_filled": -6.65, "lowest_empty": -1.18}}, "dipole_e_Å": 0.31}, "binding": {"doubts": ["Some of these results are doubtful; see the notes after them."], "value": {"quantity": "adsorption energy of the whole precursor, which is negative where it binds", "eV": {"r²SCAN+rVV10": -0.76, "HSE06-D3(BJ)": -0.82, "optB88-vdW": -0.77, "rev-vdW-DF2": -0.51, "ωB97M-V": -0.84}, "agreement": "The slab's 5 methods with dispersion agree on the sign, and span 0.33 eV, or 43% of r²SCAN+rVV10's value."}, "held_by": "bonding of its Mo to an inhibitor's O and hydrogen bonding of its O to an inhibitor's H", "shortest_distances_Å": {"its O to an inhibitor's H": 2.0, "its Mo to an inhibitor's O": 2.16}, "height_of_its_Mo_above_the_undisturbed_layer's_highest_heavy_atom_Å": -1.2, "bader_charge_of_the_bound_molecule_e": -0.13, "changes_among_the_surface's_own_bonds": "O104–H133 parted", "notes_on_the_results": {"doubts": ["A proton of the surface has already moved in the bound state, from which no path was searched, so a barrier from it is an upper limit, and a rate that waits on it a lower one.", "The search met a form of the layer that lies 0.42 eV below the one that it was given, and its energies count from that."]}}, "reactions": [{"sort": "exchange of its Cl with the face's O–H", "equation": "O–H* + MoO₂Cl₂ → O–MoO₂Cl* + HCl"}, {"sort": "scission of its Mo–Cl bond", "equation": "MoO₂Cl₂ → MoO₂Cl* + Cl*"}, {"sort": "an attack at the inhibitor's own O–H", "equation": "[C₄H₉O₃P]H* + MoO₂Cl₂ → [C₄H₉O₃P]MoO₂Cl* + HCl"}], "not_searched": ["The clean face's reaction O–H* + MoO₂Cl₂ → O–MoOCl₂(OH)* wasn't searched here."], "rates": {"celsius": [250, 400, 550], "gas_pressure_Pa": 10, "log10_collisions_with_a_site_per_second": [4.2, 4.2, 4.1], "the_whole_molecule": {"vibrations": "estimated", "entropy_of_adsorption_J_per_mol_K_at_400_C_and_1_bar": -188, "desorption": {"log10_prefactor_per_second_at_400_C": 17.8, "arrhenius_activation_energy_eV_at_400_C": {"r²SCAN+rVV10": 0.68, "optB88-vdW": 0.69, "HSE06-D3(BJ)": 0.73, "ωB97M-V": 0.75}, "log10_rate_constant_per_second": {"r²SCAN+rVV10": [11.2, 12.7, "at once"], "rev-vdW-DF2": ["at once", "at once", "at once"], "optB88-vdW": [11.1, 12.6, "at once"], "HSE06-D3(BJ)": [10.7, 12.3, "at once"], "ωB97M-V": [10.5, 12.1, 13.2]}}, "log10_share_of_sites_taken_if_it_did_not_react": {"r²SCAN+rVV10": [-7.0, -8.5, -9.5], "rev-vdW-DF2": [-9.5, -10.5, -11.1], "optB88-vdW": [-6.9, -8.5, -9.4], "HSE06-D3(BJ)": [-6.5, -8.1, -9.2], "ωB97M-V": [-6.3, -8.0, -9.0], "spread": [3.2, 2.5, 2.1]}}, "reactions": [{"equation": "O–H* + MoO₂Cl₂ → O–MoO₂Cl* + HCl"}, {"equation": "MoO₂Cl₂ → MoO₂Cl* + Cl*"}, {"equation": "[C₄H₉O₃P]H* + MoO₂Cl₂ → [C₄H₉O₃P]MoO₂Cl* + HCl, where the inhibitor's group is in square brackets", "vibrations": "calculated and estimated", "over_its_transition_state_from_the_bound_molecule": {"log10_prefactor_per_second_at_400_C": 13.3, "arrhenius_activation_energy_eV_at_400_C": {"r²SCAN+rVV10": 0.74, "rev-vdW-DF2": 0.77, "optB88-vdW": 0.81, "HSE06-D3(BJ)": 0.84, "ωB97M-V": 0.74}, "log10_rate_constant_per_second": {"r²SCAN+rVV10": [6.2, 7.8, 8.8], "rev-vdW-DF2": [5.9, 7.5, 8.6], "optB88-vdW": [5.5, 7.2, 8.4], "HSE06-D3(BJ)": [5.3, 7.0, 8.2], "ωB97M-V": [6.2, 7.7, 8.8], "spread": [0.9, 0.8, 0.6]}}, "log10_reverse_rate_constant_per_second": {"r²SCAN+rVV10": [10.2, 10.8, 11.3], "rev-vdW-DF2": [9.1, 10.0, 10.6], "optB88-vdW": [8.9, 9.9, 10.5], "HSE06-D3(BJ)": [8.5, 9.6, 10.2], "ωB97M-V": [9.3, 10.1, 10.7], "spread": [1.7, 1.2, 1.1]}, "desorption_of_its_by_product": {"log10_rate_constant_per_second": {"r²SCAN+rVV10": [12.8, "at once", "at once"], "rev-vdW-DF2": ["at once", "at once", "at once"], "optB88-vdW": [12.6, 13.1, "at once"], "HSE06-D3(BJ)": [12.8, "at once", "at once"], "ωB97M-V": ["at once", "at once", "at once"]}}, "log10_chance_that_a_colliding_molecule_reacts_before_it_leaves": {"r²SCAN+rVV10": [-5.0, -5.0, -4.8], "rev-vdW-DF2": [-7.8, -7.1, -6.6], "optB88-vdW": [-5.6, -5.4, -5.2], "HSE06-D3(BJ)": [-5.4, -5.3, -5.1], "ωB97M-V": [-4.3, -4.4, -4.4], "spread": [3.5, 2.7, 2.2]}, "log10_rate_per_site_per_second_if_it_were_the_only_reaction": {"r²SCAN+rVV10": [-0.8, -0.8, -0.7], "rev-vdW-DF2": [-3.6, -2.9, -2.5], "optB88-vdW": [-1.4, -1.2, -1.1], "HSE06-D3(BJ)": [-1.2, -1.1, -1.0], "ωB97M-V": [-0.1, -0.2, -0.3], "spread": [3.5, 2.7, 2.2]}}]}, "notes_on_the_results": {"doubts": ["D3's coefficients for Mo switch near these structures, by a step of about 0.13 eV for each such atom, so HSE06-D3(BJ)'s values are less sure."]}}, "on_the_layer_with_one_molecule_missing": {"doubts": ["Some of these results are doubtful; see the notes after them."], "the_layer_alone": {"room_above_the_roomiest_site_Å": 3.7, "gap_eV": {"r²SCAN+rVV10": 4.31, "HSE06-D3(BJ)": 5.43}, "band_edges_from_the_vacuum_eV": {"r²SCAN+rVV10": {"highest_filled": -5.78, "lowest_empty": -1.47}, "HSE06-D3(BJ)": {"highest_filled": -6.5, "lowest_empty": -1.07}}, "dipole_e_Å": 0.4}, "binding": {"value": {"quantity": "adsorption energy of the whole precursor, which is negative where it binds", "eV": {"r²SCAN+rVV10": -1.1, "HSE06-D3(BJ)": -1.26, "optB88-vdW": -1.07, "rev-vdW-DF2": -0.83}, "agreement": "The slab's 4 methods with dispersion agree on the sign, and span 0.43 eV, or 39% of r²SCAN+rVV10's value."}, "held_by": "bonding of its Mo to an inhibitor's O, bonding of its Mo to the face's O and hydrogen bonding of its Cl to an inhibitor's H", "shortest_distances_Å": {"its Cl to an inhibitor's H": 2.14, "its Mo to the face's O": 2.49, "its Mo to an inhibitor's O": 2.18}, "height_of_its_Mo_above_the_undisturbed_layer's_highest_heavy_atom_Å": -2.3, "bader_charge_of_the_bound_molecule_e": -0.11}, "reactions": [{"sort": "exchange of its Cl with the face's O–H", "equation": "O–H* + MoO₂Cl₂ → O–MoO₂Cl* + HCl"}, {"sort": "scission of its Mo–Cl bond", "equation": "MoO₂Cl₂ → MoO₂Cl* + Cl*"}, {"sort": "an attack at the inhibitor's own O–H", "equation": "[C₄H₉O₃P]H* + MoO₂Cl₂ → [C₄H₉O₃P]MoOCl₂(OH)*", "outcome": "DFT converged a saddle, which in the learned potential leads from the whole precursor to the products. On the way in between the inhibitors, the potential found no hump that lay above both its own top of the reaction and a level 1.1 eV under the gas.", "values": [{"quantity": "energy of the saddle, from the layer and the gas apart", "eV": {"r²SCAN+rVV10": 0.3, "HSE06-D3(BJ)": 0.29, "optB88-vdW": 0.31, "rev-vdW-DF2": 0.49}, "agreement": "The slab's 4 methods with dispersion agree on the sign, and span 0.20 eV, or 67% of r²SCAN+rVV10's value."}, {"quantity": "barrier, from the bound precursor to the saddle", "eV": {"r²SCAN+rVV10": 1.4, "HSE06-D3(BJ)": 1.55, "optB88-vdW": 1.38, "rev-vdW-DF2": 1.32}, "agreement": "The slab's 4 methods with dispersion span 0.23 eV, or 16% of r²SCAN+rVV10's value."}, {"quantity": "reaction energy with all the products on the surface, from the layer and the gas apart", "eV": {"r²SCAN+rVV10": -0.92, "HSE06-D3(BJ)": -0.97, "optB88-vdW": -0.89, "rev-vdW-DF2": -0.68}, "agreement": "The slab's 4 methods with dispersion agree on the sign, and span 0.29 eV, or 32% of r²SCAN+rVV10's value."}], "states": [{"state": "the reaction's top", "energy_eV": 0.3, "lengths_Å": {"H153–O155": 1.16, "Mo154–O142": 2.13, "O142–H153": 1.27}, "height_of_its_Mo_above_the_undisturbed_layer's_highest_heavy_atom_Å": -3.0, "bonded_neighbours_Å": {"O142": "P140 1.61, Mo154 2.13", "H153": "O155 1.16, Mo154 2.10", "Mo154": "O156 1.66, O155 1.85, O142 2.13, H153 2.10, Cl157 2.22, Cl158 2.27", "O155": "H153 1.16, Mo154 1.85, Hf73 2.29"}, "bader_charges_e": {"O142": -1.43, "H153": 0.64, "Mo154": 2.53, "O155": -1.1}, "gap_eV": {"r²SCAN+rVV10": 0.03, "HSE06-D3(BJ)": 0.59}, "dipole_e_Å": 0.4}, {"state": "the products on the surface", "energy_eV": -0.92, "lengths_Å": {"H153–O155": 1.03, "Mo154–O142": 1.91, "O142–H153": 2.38}, "height_of_its_Mo_above_the_undisturbed_layer's_highest_heavy_atom_Å": -3.2, "bonded_neighbours_Å": {"O142": "P140 1.60, Mo154 1.91", "H153": "O155 1.03", "Mo154": "O156 1.67, O155 1.90, O142 1.91, Cl157 2.25, Cl158 2.32", "O155": "H153 1.03, Mo154 1.90, Hf73 2.39"}, "bader_charges_e": {"O142": -1.36, "H153": 0.65, "Mo154": 2.6, "O155": -1.15}, "gap_eV": {"r²SCAN+rVV10": 0.56, "HSE06-D3(BJ)": 1.44}, "dipole_e_Å": 0.18}]}], "not_searched": ["The clean face's reaction O–H* + MoO₂Cl₂ → O–MoOCl₂(OH)* wasn't searched here."], "rates": {"celsius": [250, 400, 550], "gas_pressure_Pa": 10, "log10_collisions_with_a_site_per_second": [4.2, 4.2, 4.1], "the_whole_molecule": {"vibrations": "estimated", "entropy_of_adsorption_J_per_mol_K_at_400_C_and_1_bar": -195, "desorption": {"log10_prefactor_per_second_at_400_C": 18.1, "arrhenius_activation_energy_eV_at_400_C": {"r²SCAN+rVV10": 1.04, "rev-vdW-DF2": 0.76, "optB88-vdW": 1.01, "HSE06-D3(BJ)": 1.2}, "log10_rate_constant_per_second": {"r²SCAN+rVV10": [8.1, 10.4, 11.8], "rev-vdW-DF2": [10.8, 12.4, "at once"], "optB88-vdW": [8.4, 10.6, 12.0], "HSE06-D3(BJ)": [6.6, 9.2, 10.8], "spread": [4.2, 3.2, null]}}, "log10_share_of_sites_taken_if_it_did_not_react": {"r²SCAN+rVV10": [-3.9, -6.2, -7.7], "rev-vdW-DF2": [-6.5, -8.3, -9.3], "optB88-vdW": [-4.2, -6.5, -7.9], "HSE06-D3(BJ)": [-2.4, -5.0, -6.7], "spread": [4.1, 3.3, 2.6]}}, "reactions": [{"equation": "O–H* + MoO₂Cl₂ → O–MoO₂Cl* + HCl"}, {"equation": "MoO₂Cl₂ → MoO₂Cl* + Cl*"}, {"equation": "[C₄H₉O₃P]H* + MoO₂Cl₂ → [C₄H₉O₃P]MoOCl₂(OH)*, where the inhibitor's group is in square brackets", "note": "By r²SCAN+rVV10 at 250 °C its product mostly falls back, so its rate rests on the assumed further step, and would be higher if that is quicker.", "vibrations": "estimated", "over_its_transition_state_from_the_bound_molecule": {"log10_prefactor_per_second_at_400_C": 13.2, "log10_rate_constant_per_second": {"r²SCAN+rVV10": [-0.3, 2.7, 4.6], "rev-vdW-DF2": [0.5, 3.3, 5.1], "optB88-vdW": [-0.1, 2.9, 4.8], "HSE06-D3(BJ)": [-1.7, 1.6, 3.7], "spread": [2.2, 1.7, 1.4]}}, "log10_rate_per_site_per_second_if_it_were_the_only_reaction": {"r²SCAN+rVV10": [-5.6, -7.4, -8.5], "rev-vdW-DF2": [-7.8, -9.1, -10.0], "optB88-vdW": [-5.8, -7.6, -8.7], "HSE06-D3(BJ)": [-5.1, -7.0, -8.2], "spread": [2.7, 2.1, 1.8]}}]}, "notes_on_the_results": {"doubts": ["D3's coefficients for Mo switch near these structures, by a step of about 0.11 eV for each such atom, so HSE06-D3(BJ)'s values are less sure."]}}, "run_times": ["annealing of the layer with the learned potential PET-MAD and D3(BJ), 2 runs (153 to 169 atoms): 1,025 to 1,207 s each on 16 vCPUs (AMD EPYC).", "search for the precursor's poses on the layer with the learned potential PET-MAD and D3(BJ), 2 runs (158 to 174 atoms): 576 to 1,402 s each on 16 vCPUs (AMD EPYC, Intel Xeon).", "search for the precursor's reaction in the layer with the learned potential PET-MAD and D3(BJ), 6 runs (158 to 174 atoms): 3,804 to 5,521 s each on 16 vCPUs (AMD EPYC).", "r²SCAN+rVV10 relaxation of a molecule in the DFT code, with the learned potential PET-MAD choosing the steps, 2 runs (2 to 5 atoms): 15 to 22 s each on 8 vCPUs (AMD EPYC).", "r²SCAN+rVV10 single point of a molecule in the DFT code, with a search for lower electronic states, 2 runs (2 to 5 atoms): 16 to 33 s each on 8 vCPUs (AMD EPYC).", "r²SCAN+rVV10 relaxation, with the learned potential PET-MAD choosing the steps, 32 runs (153 to 174 atoms): 43 to 533 s each on 16 vCPUs (AMD EPYC, Intel Xeon).", "anneals by molecular dynamics, and relaxations with a learned potential, and not DFT, 11 runs (158 to 174 atoms): 54 to 158 s each on one shared H100.", "r²SCAN+rVV10 single point, with a search for lower electronic states, 20 runs (153 to 174 atoms): 175 to 642 s each on 16 vCPUs (AMD EPYC, Intel Xeon).", "r²SCAN+rVV10 search for a saddle in the DFT code, with the learned potential PET-MAD choosing the steps, 11 runs (158 to 174 atoms): 122 to 654 s each on 16 vCPUs (AMD EPYC, Intel Xeon).", "rev-vdW-DF2 single point, with a search for lower electronic states, 3 runs (153 to 169 atoms): 63 to 103 s each on 16 vCPUs (AMD EPYC).", "optB88-vdW single point, with a search for lower electronic states, 3 runs (153 to 169 atoms): 97 to 130 s each on 16 vCPUs (AMD EPYC).", "HSE06-D3(BJ) single point, with a search for lower electronic states, 3 runs (153 to 169 atoms): 22 to 25 s each on one H200.", "ωB97M-V single point, with a search for lower electronic states, 2 runs (169 atoms): 60 to 75 s each on one H200.", "rev-vdW-DF2 single point of a molecule in the DFT code, with a search for lower electronic states, 2 runs (2 to 5 atoms): 15 to 16 s each on 8 vCPUs (AMD EPYC).", "optB88-vdW single point of a molecule in the DFT code, with a search for lower electronic states, 2 runs (2 to 5 atoms): 11 to 15 s each on 8 vCPUs (AMD EPYC).", "HSE06-D3(BJ) single point of a molecule in the DFT code, with a search for lower electronic states, 2 runs (2 to 5 atoms): 14 to 23 s each on 8 vCPUs (AMD EPYC).", "ωB97M-V single point of a molecule in the DFT code, with a search for lower electronic states, 2 runs (2 to 5 atoms): 35 to 38 s each on 8 vCPUs (AMD EPYC).", "rev-vdW-DF2 single points on 9 structures in the DFT code, with a search for lower electronic states (174 atoms): 1,012 s on 16 vCPUs (AMD EPYC).", "optB88-vdW single points on 9 structures in the DFT code, with a search for lower electronic states (174 atoms): 1,003 s on 16 vCPUs (AMD EPYC).", "HSE06-D3(BJ) single points on 9 structures in the DFT code, with a search for lower electronic states (174 atoms): 255 s on one H200.", "ωB97M-V single points on 9 structures in the DFT code, with a search for lower electronic states (174 atoms): 556 s on one H200.", "r²SCAN+rVV10 force constants by finite differences in the DFT code, 6 runs (153 to 174 atoms): 487 to 1,317 s each on 16 vCPUs (AMD EPYC).", "r²SCAN+rVV10 force constants by finite differences in the DFT code (5 atoms): 143 s on 8 vCPUs (AMD EPYC).", "rev-vdW-DF2 single points on 8 structures in the DFT code, with a search for lower electronic states (158 atoms): 1,175 s on 16 vCPUs (AMD EPYC).", "optB88-vdW single points on 8 structures in the DFT code, with a search for lower electronic states (158 atoms): 1,670 s on 16 vCPUs (Intel Xeon).", "HSE06-D3(BJ) single points on 8 structures in the DFT code, with a search for lower electronic states (158 atoms): 168 s on one H200."]}